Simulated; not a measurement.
{"formula": "Cs3RhCl7", "space_group": "P4/mbm", "property": "Bader charges", "method": {"name": "r²SCAN+rVV10, with Bader's analysis of the density", "program": "our DFT code", "known_error": "In our tests on over 100 crystals, our DFT code's and VASP's mean charges of an element differed by 0.01 e in the median, and by about 0.3 e at most, in perchlorates, where our DFT code's match a calculation with all the electrons."}, "notes": ["Sites are numbered by element in the order of the structure's list, and are given only where an element's atoms differ by 0.05 e or more.", "A Bader charge is not an oxidation state: in a salt it's usually smaller, and in an alloy it also counts how the atoms share the space.", "Our own script averages the atoms' charges, and gives any maximum of the density on a bond between two like atoms of a non-metal or metalloid to those atoms.", "The remaining notes are on the crystal's structure and ground state.", "Without a U, the gap in r²SCAN+rVV10 of a compound with moments on an open d shell can be several times too narrow.", "r²SCAN+rVV10 can choose the wrong magnetic order, or give one to a crystal that really has none."], "caution": "The crystal's structure or ground state is in some doubt; see the notes after the results.", "structure": {"cell": {"a": 9.82, "c": 7.085}, "sites": [["Cs", "2a", 0, 0, 0], ["Cs", "4h", 0.1793, 0.6793, 0.5], ["Rh", "2d", 0, 0.5, 0], ["Cl", "2b", 0, 0, 0.5], ["Cl", "4g", 0.1692, 0.6692, 0], ["Cl", "8k", 0.3824, 0.8824, 0.23]], "relaxed_in": "r²SCAN+rVV10", "starting_structure": "a calculated one from the Alexandria database"}, "values": {"mean_charges_e": {"Cs": 0.88, "Rh": 1.19, "Cl": -0.55}, "charges_of_unlike_sites_e": {"Cl1": -0.85, "Cl2": -0.53, "Cl3": -0.48}, "mean_basin_volumes_Å3": {"Cs": 37.6, "Rh": 12.5, "Cl": 30.9}}, "ground_state": {"method": "r²SCAN+rVV10", "program": "our DFT code", "energy_above_hull_meV_per_atom": 32, "magnetic_order": "antiferromagnetic"}, "notes_on_the_results": {"notes": ["The remaining notes are on the crystal's structure and ground state.", "The ground state leaves out spin–orbit coupling, which is strong on Rh, and can change or remove the moments, and with them the order and any gap."]}, "run_times": {"this_property": ["Our DFT code, r²SCAN+rVV10 single point with Bader charges (44 atoms, 64 k-points, spin-polarised): 4.8 min on 16 vCPUs (Intel Xeon)."]}}